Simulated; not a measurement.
{"formula": "In3VO6", "space_group": "R-3", "property": "magnetic ordering temperature, exchange couplings and magnons", "method": {"name": "r²SCAN+U (U = 1 eV on V) fit to collinear orders' energies, with a classical Monte Carlo", "program": "The DFT code and UppASD 6.0.2", "known_error": "On oxides and fluorides with a U it was mostly too low, and came within a quarter of the measured ordering temperature for 7 of 9 in our first test but only 1 of 11 in a second, where it gave 0.1 to 2 times the measured one, and it was far too high for a ferromagnetic iodide."}, "notes": ["These values belong to the calculated collinear order, which may well not be the real one, and another order would have others.", "The couplings are from the energies of collinear orders, with the relaxed crystal held. 13 runs were made, in cells of up to 40 atoms. The k-meshes have 40 to 81 points.", "The magnons are from linear spin-wave theory without anisotropy.", "The Curie–Weiss temperature is much rougher than an ordering temperature, and can have the wrong sign where couplings compete.", "A coupling's neighbours are the number of such pairs that an atom of its first site has, on average.", "With the same couplings, quantum spins S would have mean-field and Curie–Weiss temperatures (S + 1)/S times as large as these classical ones.", "With a U the couplings and magnons may still be too strong. Classical spins order too low, which can hide that in the temperature.", "An element's sites are numbered as they come in the structure.", "The remaining notes are on the crystal's structure and ground state.", "In our tests on oxides, the gap in r²SCAN with a U missed measured ones by 0.5 eV on average, and was about as often too wide as too narrow.", "r²SCAN+U can choose the wrong magnetic order, or give one to a crystal that really has none."], "caution": "The crystal's structure or ground state is in some doubt; see the notes after the results.", "values": {"curie_temperature_K": 3.3, "mean_field_temperature_K": 4.5, "curie_weiss_temperature_K": 3.6, "model_keeps_the_order": true, "magnon_bandwidth_meV": 2.7, "spin_wave_stiffness_meV_Å2": 5.2, "exchange_stiffness_pJ_per_m": 0.03, "mean_spins_with_what_they_induce_μB": {"V1": 2.0, "V2": 2.0}, "chief_couplings": [{"pair": "V1–V2", "distance_Å": 5.29, "neighbours": 2, "J_meV": 0.1}, {"pair": "V1–V2", "distance_Å": 5.49, "neighbours": 6, "J_meV": 0.04}, {"pair": "V1–V1", "distance_Å": 6.29, "neighbours": 6, "J_meV": -0.01}, {"pair": "V1–V1", "distance_Å": 8.76, "neighbours": 6, "J_meV": 0.01}, {"pair": "V2–V2", "distance_Å": 6.29, "neighbours": 6, "J_meV": 0.19}, {"pair": "V2–V2", "distance_Å": 8.76, "neighbours": 6, "J_meV": -0.02}]}, "structure": {"cell": {"a": 9.013, "c": 10.575}, "sites": [["In", "18f", 0.0421, 0.2676, 0.2061], ["V", "3a", 0, 0, 0], ["V", "3b", 0, 0, 0.5], ["O", "18f", 0.0246, 0.2061, 0.4023], ["O", "18f", 0.0261, 0.186, 0.8807]], "relaxed_in": "r²SCAN+U (U = 1 eV on V)", "starting_structure": "a calculated one from the Alexandria database"}, "ground_state": {"method": "r²SCAN+U", "program": "dft", "energy_above_hull_meV_per_atom": 31, "magnetic_order": "ferromagnetic", "kind_of_order_is_decided_in_this_method": false}, "notes_on_the_results": {"notes": ["They are fitted to E = −Σ J e·e over pairs of unit vectors, so a positive J favours parallel spins. There are 6 couplings, out to 8.8 Å, which take in those of longer bonds. The fit misses the energies by 0.01 meV per spin, where those energies span 0.79 meV per spin.", "All of one atom's couplings add up to: V1 +0.43, V2 +1.44 meV.", "In the model this order is stable against every small turn, so no spiral, canting or other order lies lower.", "The remaining notes are on the crystal's structure and ground state.", "The magnetic order is undecided, since the lowest states are too close to rank with confidence.", "The gap depends on the order: in r²SCAN+U and on the same k-points, another state, with a net moment of 1.0 μB per formula unit, has a gap that is 0.13 eV wider."]}, "run_times": {"this_property": ["r²SCAN+U single point, 13 runs (spin-polarised): from 7 s (20 atoms, 81 k-points) to 72 s (40 atoms, 40 k-points) on 16 vCPUs (AMD EPYC), summing to 6.2 min.", "UppASD, classical Heisenberg Monte Carlo temperature scan with the model's ground state and spin waves (2 spins and 20 couplings per cell, supercells of some thousands of spins): 25 s on 16 vCPUs (AMD EPYC).", "Together these used 1.8 vCPU-hours."]}}